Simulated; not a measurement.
{"reaction": "ScCp2(OtBu) → ScCp2 + OtBu", "what": "Loss of OtBu from (tert-butoxo)bis(cyclopentadienyl)scandium as a radical, in the gas", "ligands": {"Cp": "cyclopentadienyl", "OtBu": "tert-butoxo"}, "about": "Each species is calculated as one uncharged molecule in vacuum, in its lowest form found, whatever its form in a real solid, liquid or vapour. Molecules are chosen to fill series, and some have never been made.", "series": ["Loss of OtBu from MCp2(OtBu) as a radical, in the gas", "Loss of X from ScCp2X as a radical, in the gas", "Loss of OtBu from Sc(OtBu)Z2 as a radical, in the gas"], "method": {"program": "The DFT code, in Gaussian basis sets, with all electrons and scalar relativity (X2C).", "structures": "Shapes, conformers and spins were searched with the learned potential OrbMol-v2. The lowest few of each spin were then relaxed in PBE0-D3(BJ), which also gave the harmonic vibrations. That used x2c-TZVPPall on C and H, and the energies' basis on other atoms.", "energies": "Single points on those structures, each with a search for lower electronic states, in x2c-TZVPPall (quadruple zeta from K on) with added diffuse functions, and with no counterpoise correction. Open shells are unrestricted, and so is a singlet where that lowers it. Each species has the spin that is lowest in ωB97M-V, which is the main method. ωB97M(2) is a double hybrid. Its second-order term can fail badly for a partly filled d shell, above all in the first row.", "CCSD(T)": "On restricted Hartree–Fock orbitals, in x2c-TZVPPall, plus MP2's change on going to x2c-QZVPPall with added diffuse functions. Hf to Hg instead have cc-pwCVTZ-PP and cc-pwCVQZ-PP, with core potentials. The valence is correlated, with any shells just under it, and the rest is frozen. It isn't extrapolated to a complete basis.", "thermal_terms": "An ideal gas at 1 bar, of rigid rotors with PBE0-D3(BJ)'s unscaled harmonic vibrations. The entropy of modes under about 100 cm⁻¹ is damped by Grimme's formula. Only one conformer counts, so entropies and free energies of floppy molecules are rough. All the methods share these terms, and the spin–orbit shift.", "charges_and_bond_orders": "Intrinsic charges and spin populations come from the DFT code's own form of intrinsic atomic orbitals, and bond orders are Wiberg–Mayer indices in similar orbitals.", "spin_orbit_coupling": "Only degenerate radicals' first-order lowering is counted, from their PBE0 orbitals, or for a free atom from the DFT code's built-in PBE atom."}, "check_against_measurements": "This reaction counts as unchecked, as the check had too few cases like it. On 30 measured transition metals' bond enthalpies (nearly all to F, Cl or methyl, and none of them to Zr or Hf), ωB97M-V is off by a mean of 18 kJ/mol (4.8%), and passes the marks that were set beforehand.", "check_of_the_search": "Of 139 random reactions that were searched again, with 2.5 times the effort and other random starts, 0 of 263 species and 2 of 32 saddles came out over 4 kJ/mol lower. The largest fall in a barrier was 41 kJ/mol (13%). The reaction enthalpies moved by a mean of 0.1 kJ/mol (0.04%). That leaves out 1 whose repeat hadn't ended.", "doubts": ["Some of these results are doubtful; see the notes after them."], "products_less_reactants": {"enthalpy_at_298_K_kJ_per_mol": {"ωB97M-V": 440.2, "PBE0-D3(BJ)": 426.0, "r²SCAN-D4": 433.0, "ωB97M(2)": 461.0, "CCSD(T)": 469.6}, "agreement": "The 5 values agree on its sign. They span 44 kJ/mol, or 10% of ωB97M-V's.", "its_parts_kJ_per_mol": {"ωB97M-V electronic energy": 453.7, "spin–orbit shift": -1.3, "PBE0-D3(BJ) zero-point energy": -14.7, "heating to 298 K": 2.6}, "PBE0-D3(BJ)_entropy_at_298_K_J_per_mol_K": 194, "ωB97M-V_Gibbs_energy_at_1_bar_kJ_per_mol": {"298 K": 382, "500 K": 342, "700 K": 302}, "D3(BJ)_dispersion's_part_of_PBE0's_value_kJ_per_mol": 24.3}, "the_broken_bond_in_PBE0-D3(BJ)": {"ligand": "OtBu", "distances_Å": {"Sc–O": 1.87}, "bond_order": 0.94, "relaxed_force_constant_N_per_m": 314, "ligand's_intrinsic_charge_e": -0.41, "ligand's_Bader_charge_e": -0.68, "electronic_energy_to_part_the_unrelaxed_fragments_kJ_per_mol": 470, "their_relaxation_afterwards_kJ_per_mol": {"the rest": -25, "the ligand": -5}}, "ceilings_on_the_rate": {"method": "A rough ceiling, as no path was searched: the equilibrium constant, times the rate at which the two products would rejoin if every collision of hard spheres 5 Å across did so, and at most kT/h. A barrier to rejoining, a change of spin or the need to line up makes the real rate lower, perhaps by powers of ten. It's the forward rate alone, in the high-pressure limit, so a small molecule at a reactor's pressure can be far slower, and a surface far faster. The rates aren't checked against measurements, and an error of 10 kJ/mol changes one 8-fold at 300 °C. The methods share their entropies, whose error can be tenfold too, and isn't in the spread.", "200 °C": {"log10_of_the_rate_per_s": {"ωB97M-V": -28.6, "PBE0-D3(BJ)": -27.0, "r²SCAN-D4": -27.8, "ωB97M(2)": -30.9, "CCSD(T)": -31.8}, "spread_across_methods_in_powers_of_ten": 4.8, "in_ωB97M-V": {"set_by": "the products' parting", "ΔH_kJ_per_mol": 439, "log10_of_the_prefactor_of_exp(−ΔH/RT)_per_s": 19.9}}, "300 °C": {"log10_of_the_rate_per_s": {"ωB97M-V": -20.1, "PBE0-D3(BJ)": -18.8, "r²SCAN-D4": -19.5, "ωB97M(2)": -22.0, "CCSD(T)": -22.8}, "spread_across_methods_in_powers_of_ten": 4.0, "in_ωB97M-V": {"set_by": "the products' parting", "ΔH_kJ_per_mol": 438, "log10_of_the_prefactor_of_exp(−ΔH/RT)_per_s": 19.8}}, "400 °C": {"log10_of_the_rate_per_s": {"ωB97M-V": -14.2, "PBE0-D3(BJ)": -13.1, "r²SCAN-D4": -13.6, "ωB97M(2)": -15.8, "CCSD(T)": -16.5}, "spread_across_methods_in_powers_of_ten": 3.4, "in_ωB97M-V": {"set_by": "the products' parting", "ΔH_kJ_per_mol": 437, "log10_of_the_prefactor_of_exp(−ΔH/RT)_per_s": 19.8}}}, "species": [{"species": "ScCp2(OtBu)", "name": "(tert-butoxo)bis(cyclopentadienyl)scandium", "formula": "C14H19OSc", "spin": "singlet", "starts_relaxed": {"by the learned potential": 32, "by DFT, until clearly higher": 1}, "in_PBE0-D3(BJ)": {"bonds_to_the_centre": [{"ligand": "Cp", "count": 2, "binds": "by 5 of its 5 possible donor atoms", "distances_Å": {"Sc–C": [2.477, 2.483, 2.487, 2.491, 2.504]}, "sum_of_those_bonds'_orders": 0.97, "ligand's_intrinsic_charge_e": -0.46}, {"ligand": "OtBu", "count": 1, "distances_Å": {"Sc–O": 1.87}, "bond_order": 0.94, "relaxed_force_constant_N_per_m": 314, "ligand's_intrinsic_charge_e": -0.41}], "angles_degrees": {"Cp–Sc–Cp": [133], "Cp–Sc–O": [114]}, "centre's_charge_e": {"intrinsic": 1.33, "Bader": 1.91}, "dipole_moment_D": 0.18, "highest_filled_level_eV": -5.97, "orbital_gap_eV": 4.72, "zero_point_energy_kJ_per_mol": 770.9, "entropy_at_298_K_J_per_mol_K": 550, "strongest_harmonic_infrared_bands_[cm⁻¹,km/mol]": [[801, 337], [807, 102], [1073, 268], [1246, 364], [3130, 93]], "atoms_Å": "Sc 0.000 0.000 0.000; C -1.424 -0.386 -2.007; C -0.225 0.195 -2.469; C -0.164 1.518 -1.984; C -1.305 1.743 -1.194; C -2.087 0.563 -1.210; H -1.751 -1.397 -2.191; H 0.506 -0.281 -3.108; H 0.631 2.223 -2.168; H -1.550 2.659 -0.678; H -3.024 0.412 -0.694; C 2.225 -0.206 1.068; C 2.295 0.930 0.227; C 1.438 1.912 0.754; C 0.819 1.378 1.904; C 1.324 0.077 2.108; H 2.764 -1.133 0.933; H 2.911 1.031 -0.655; H 1.264 2.893 0.340; H 0.106 1.889 2.535; H 1.027 -0.604 2.890; C -2.715 -2.759 0.880; C -1.197 -2.870 0.973; C -0.783 -3.205 2.403; C -0.690 -3.945 0.018; O -0.629 -1.651 0.612; H -3.202 -3.695 1.160; H -3.074 -1.971 1.545; H -3.013 -2.507 -0.140; H 0.304 -3.267 2.473; H -1.205 -4.158 2.728; H -1.128 -2.425 3.085; H 0.398 -4.008 0.070; H -0.971 -3.699 -1.008; H -1.106 -4.925 0.264"}}, {"species": "ScCp2", "name": "bis(cyclopentadienyl)scandium", "formula": "C10H10Sc", "spin": "doublet", "⟨S²⟩_in_ωB97M-V": 0.751, "starts_relaxed": {"by the learned potential": 32, "by DFT, until clearly higher": 2}, "in_PBE0-D3(BJ)": {"bonds_to_the_centre": [{"ligand": "Cp", "count": 2, "binds": "by 5 of its 5 possible donor atoms", "distances_Å": {"Sc–C": [2.399, 2.401, 2.453, 2.457, 2.49]}, "sum_of_those_bonds'_orders": 1.05, "ligand's_intrinsic_charge_e": -0.58}], "angles_degrees": {"Cp–Sc–Cp": [179]}, "centre's_charge_e": {"intrinsic": 1.16, "Bader": 1.52}, "centre's_intrinsic_spin_population": 0.86, "dipole_moment_D": 0.36, "highest_filled_level_eV": -3.63, "orbital_gap_eV": 2.68, "zero_point_energy_kJ_per_mol": 435.0, "entropy_at_298_K_J_per_mol_K": 422, "strongest_harmonic_infrared_bands_[cm⁻¹,km/mol]": [[394, 21], [748, 80], [790, 176], [1004, 65], [1029, 53]], "atoms_Å": "Sc 0.000 0.000 0.000; C -1.691 0.811 1.496; C -2.271 -0.244 0.739; C -1.635 -1.451 1.122; C -0.672 -1.145 2.106; C -0.701 0.245 2.338; H -1.988 1.849 1.474; H -3.087 -0.151 0.038; H -1.858 -2.436 0.740; H -0.018 -1.855 2.593; H -0.088 0.781 3.047; C 0.988 1.532 -1.558; C 2.082 0.999 -0.831; C 2.183 -0.373 -1.136; C 1.160 -0.701 -2.049; C 0.415 0.475 -2.316; H 0.682 2.568 -1.576; H 2.735 1.550 -0.170; H 2.915 -1.058 -0.733; H 0.986 -1.676 -2.480; H -0.405 0.562 -3.012"}}, {"species": "OtBu", "name": "tert-butoxyl radical", "formula": "C4H9O", "smiles": "CC(C)(C)[O]", "spin": "doublet", "⟨S²⟩_in_ωB97M-V": 0.754}], "notes_on_the_results": {"doubts": ["ωB97M-V's reaction energy is 29 kJ/mol below CCSD(T)'s 483 (both electronic), so the main value is unsure."]}, "run_times": ["search over shapes, conformers and spins, with the learned potential OrbMol-v2, 3 runs (14 to 35 atoms): 17 to 145 s each on 4 vCPUs (AMD EPYC, Intel Xeon).", "PBE0-D3(BJ) relaxations and vibrations, in the DFT code (35 atoms): 447 s on 16 vCPUs (AMD EPYC).", "single points in four functionals, with PBE0's charges and bond orders, in the DFT code (35 atoms): 306 s on 16 vCPUs (AMD EPYC).", "PBE0-D3(BJ) relaxations and vibrations, in the DFT code (21 atoms): 555 s on 8 vCPUs (AMD EPYC).", "single points in four functionals, with PBE0's charges and bond orders, in the DFT code (21 atoms): 391 s on 8 vCPUs (AMD EPYC).", "PBE0-D3(BJ) relaxations and vibrations, in the DFT code (14 atoms): 50 s on 4 vCPUs (AMD EPYC).", "single points in four functionals, with PBE0's charges and bond orders, in the DFT code (14 atoms): 85 s on 4 vCPUs (AMD EPYC).", "CCSD(T) in a triple-zeta basis, and MP2 in a quadruple-zeta one, in the DFT code, 2 runs (21 to 35 atoms): 91 to 139 s each on one H200.", "CCSD(T) in a triple-zeta basis, and MP2 in a quadruple-zeta one, in the DFT code (14 atoms): 158 s on 16 vCPUs (AMD EPYC).", "PBE0-D3(BJ) single points of the two unrelaxed fragments, in the DFT code (21 atoms): 48 s on 8 vCPUs (AMD EPYC)."]}